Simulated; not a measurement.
{"material": "amorphous Sb₅₀Ge₆Te₂₈S₁₆", "family": "selector and phase-change alloys", "design": {"base": "Sb", "second": "Ge", "second_percent": 6, "third": "S", "third_percent": 16, "fourth": "Te", "fourth_percent": 28}, "nominal_atomic_percent": {"Ge": 6.0, "S": 16.0, "Sb": 50.0, "Te": 28.0}, "method": "One cell of this glass, which learned potentials quenched from the melt and DFT then relaxed. One cell's values scatter about the glass's. The melts were cooled under a load, which was chosen to bring six trial glasses near their measured densities. So fast a quench leaves more disorder than a real glass has, and the composition may really crystallise or unmix. VASP then calculated the cells in r²SCAN+rVV10 at one k-point, without spin. A cell counts as relaxed if no force is over 0.15 eV/Å. A learned potential proposes how the ions follow a strain or a field, and directions in which it slides are pinned. That can leave one cell's modulus a fifth too high. The moduli are Voigt's averages, an upper bound. Neighbours are counted within 0.4 Å of the sum of their covalent radii but not across four-membered rings, and their means are over the atoms. The mean bond length averages each kind of bond's median. The formation energy is from the elements' crystals and molecules, whose runs had their own cutoff and k-meshes, with no correction. The electrons' responses are plain r²SCAN's. The spectrum is of independent electrons on a finer mesh, with the empty bands raised by HSE06's shift. Tauc's line is fitted where α is 100,000 to 400,000 per cm. The index is at 1550 nm, from that spectrum alone. The index leaves out the defects' absorption, below the Tauc gap or under 0.25 eV in r²SCAN. A nearly gapless cell's index can be a fifth from the others'.", "check_against_measurements": {"summary": "Against measurements on chalcogenide films and glasses, this method's mean error, and its root-mean-square error in a change, were: density 3% low and 4% (32 cases, and 1 with no value); Young's modulus 14% low and 20% (32 cases); index 7% high and 11% (18 cases); dielectric constant κ 4% high and 24% (8 cases, and 2 with no value); Tauc gap 22% low and 29% (27 cases). Over amorphous materials of all sorts, they were 1% high and 2% for 50 bond lengths, and 1% high and 13% for 53 coordination numbers. Between like materials the Tauc gap did no better than predicting no change. There were too few cases to judge dielectric constant κ. No formation energy or thermal conductivity was compared.", "properties": {"density": {"bar": "met", "least_change_taken_as_resolved": "10%"}, "Young's modulus": {"bar": "missed, with an error in a change of 20%, against a bar of 13% and 44% for predicting no change", "least_change_taken_as_resolved": "22%"}, "refractive index": {"bar": "missed, with an error in a change of 11%, against a bar of 3.5% and 22% for predicting no change", "least_change_taken_as_resolved": "13%"}, "mean bond length": {"bar": "missed, with an error in a change of 2.7% among films, against a bar of 2% and 22% for predicting no change", "least_change_taken_as_resolved": "4%"}, "mean coordination number": {"bar": "missed, with an error in a change of 13% (15% among films), against a bar of 10% and 69% for predicting no change", "least_change_taken_as_resolved": "17%"}}, "failed": {"Tauc gap, between like materials": "an error in a change of 29%, against a bar of 9% and 24% for predicting no change"}}, "atoms_in_the_cell": {"Ge": 6, "S": 16, "Sb": 50, "Te": 28}, "density_g_per_cm3": 5.486, "youngs_modulus_gpa": 22.758, "mean_coordination": 2.8, "mean_bond_length_angstrom": 2.783, "formation_energy_ev_per_atom": -0.004, "bulk_modulus_gpa": 18.554, "shear_modulus_gpa": 8.783, "failures": [], "structure_from_the_learned_potential": {"cubic_cell_side_angstrom": 14.56, "positions_angstrom": {"Ge": [[12.523, 3.122, 1.349], [1.536, 7.82, 10.791], [6.302, 2.832, 14.133], [1.429, 6.842, 5.679], [3.14, 10.141, 14.179], [6.71, 11.218, 1.121]], "S": [[11.56, 5.194, 6.05], [4.956, 4.793, 14.144], [7.294, 9.568, 2.543], [14.218, 10.103, 3.544], [3.769, 3.044, 2.657], [7.104, 7.131, 8.726], [8.267, 12.966, 8.982], [12.704, 3.966, 13.752], [13.481, 14.26, 10.431], [5.925, 10.174, 13.802], [5.066, 12.424, 1.946], [8.079, 4.389, 6.625], [14.424, 6.271, 4.072], [3.115, 5.707, 4.627], [7.402, 3.563, 12.254], [3.99, 13.484, 13.169]], "Sb": [[1.861, 11.1, 4.065], [9.856, 9.86, 13.638], [6.382, 1.277, 7.06], [5.25, 6.453, 5.647], [0.852, 10.057, 9.559], [0.939, 13.553, 11.675], [11.89, 13.549, 7.106], [0.389, 7.72, 1.982], [10.777, 9.135, 9.167], [7.616, 14.169, 13.546], [10.614, 1.562, 11.255], [11.874, 11.842, 9.477], [0.904, 4.825, 7.443], [9.799, 13.009, 11.101], [5.344, 4.076, 9.607], [12.066, 7.174, 4.767], [9.191, 6.388, 7.571], [5.787, 10.056, 7.761], [2.494, 0.83, 9.878], [2.301, 9.354, 6.304], [8.572, 12.382, 4.956], [1.413, 2.556, 2.13], [4.926, 9.28, 5.124], [6.316, 7.785, 1.201], [4.887, 8.747, 10.349], [7.919, 3.091, 8.722], [5.205, 0.031, 0.656], [13.964, 1.132, 8.133], [12.378, 7.157, 0.636], [4.73, 1.892, 11.418], [8.077, 3.347, 1.638], [5.871, 12.262, 12.244], [4.188, 12.449, 7.894], [14.069, 14.504, 14.12], [11.423, 11.627, 5.002], [9.016, 12.318, 0.606], [3.08, 4.056, 12.564], [3.756, 5.396, 1.898], [13.399, 11.33, 1.397], [7.663, 7.061, 11.219], [12.819, 5.757, 8.252], [2.468, 0.296, 5.253], [9.788, 3.957, 12.897], [13.666, 10.848, 11.732], [13.29, 1.937, 12.209], [12.073, 8.393, 11.699], [8.588, 10.509, 7.241], [9.608, 14.56, 2.96], [6.081, 14.097, 9.385], [9.245, 0.054, 6.747]], "Te": [[10.239, 1.625, 0.611], [11.212, 9.518, 1.821], [4.847, 13.218, 5.231], [8.842, 8.239, 5.425], [10.627, 1.782, 4.897], [3.321, 7.741, 12.769], [11.128, 5.334, 2.406], [4.044, 2.955, 7.352], [0.783, 12.859, 6.282], [6.82, 5.812, 3.294], [14.07, 6.284, 11.216], [14.467, 2.842, 5.724], [1.934, 14.31, 2.534], [12.434, 13.507, 3.187], [8.804, 7.24, 14.276], [0.308, 9.44, 13.992], [11.792, 12.823, 13.612], [3.216, 6.858, 8.983], [8.454, 9.839, 10.991], [11.482, 2.537, 8.697], [3.393, 8.93, 2.115], [2.123, 1.823, 14.041], [3.195, 11.079, 10.752], [0.839, 3.108, 10.094], [6.888, 1.297, 3.117], [10.142, 5.714, 10.704], [1.194, 5.363, 0.564], [13.237, 8.438, 7.295]]}}, "structure_relaxed_by_dft": {"cubic_cell_side_angstrom": 14.754, "positions_angstrom": {"Ge": [[12.54, 3.239, 1.273], [1.421, 7.897, 10.868], [6.472, 2.908, 14.458], [1.342, 6.922, 5.667], [3.178, 10.246, 14.255], [6.736, 11.279, 1.054]], "S": [[11.634, 5.456, 6.075], [4.969, 4.791, 14.47], [7.306, 9.702, 2.566], [14.403, 10.174, 3.568], [3.741, 2.939, 2.787], [7.128, 7.222, 8.976], [8.53, 13.144, 9.132], [12.777, 4.084, 13.876], [13.799, 14.602, 10.586], [5.982, 10.268, 13.885], [5.115, 12.536, 1.886], [8.201, 4.615, 6.753], [14.461, 6.407, 4.129], [3.013, 5.63, 4.821], [7.489, 3.788, 12.53], [3.988, 13.499, 13.315]], "Sb": [[1.863, 11.088, 4.175], [10.15, 10.128, 13.766], [6.755, 1.279, 6.92], [5.122, 6.304, 5.959], [0.722, 10.177, 9.702], [0.861, 13.704, 11.993], [12.246, 13.584, 7.216], [0.359, 7.652, 1.985], [10.779, 9.458, 9.309], [7.646, 14.234, 13.629], [10.907, 1.796, 11.347], [12.063, 12.1, 9.698], [0.705, 5.151, 7.57], [10.055, 13.495, 11.283], [5.358, 3.911, 9.52], [12.089, 7.472, 4.82], [9.191, 6.629, 7.783], [5.962, 10.225, 7.952], [2.833, 0.506, 10.459], [2.268, 9.343, 6.449], [8.815, 12.626, 4.978], [1.445, 2.355, 2.138], [4.985, 9.192, 5.447], [6.194, 7.839, 1.444], [4.811, 8.834, 10.564], [8.05, 3.131, 8.735], [5.286, 14.693, 0.594], [14.416, 1.322, 8.276], [12.572, 7.263, 0.61], [5.04, 1.957, 11.659], [8.177, 3.43, 1.877], [5.856, 12.315, 12.352], [4.451, 12.717, 7.942], [14.15, 0.148, 14.279], [11.6, 11.679, 5.11], [9.025, 12.437, 0.589], [3.216, 3.967, 12.842], [3.713, 5.292, 2.02], [13.655, 11.513, 1.515], [7.782, 7.235, 11.527], [12.794, 6.091, 8.237], [2.55, 0.14, 5.173], [9.88, 4.098, 13.133], [13.858, 10.92, 11.987], [13.583, 2.152, 12.297], [12.195, 8.473, 11.796], [8.72, 10.673, 7.199], [9.757, 0.071, 2.981], [6.402, 14.396, 9.329], [9.622, 14.749, 6.882]], "Te": [[10.16, 1.779, 0.549], [11.432, 9.695, 1.749], [4.995, 13.376, 5.248], [8.891, 8.389, 5.49], [10.629, 1.886, 4.93], [3.217, 7.825, 12.849], [11.178, 5.47, 2.32], [4.251, 2.582, 7.284], [0.931, 12.846, 6.278], [6.668, 5.906, 3.576], [14.144, 6.362, 11.284], [14.624, 3.099, 5.89], [2.005, 14.271, 2.468], [12.621, 13.622, 3.349], [8.896, 7.693, 14.424], [0.333, 9.531, 14.225], [11.896, 13.223, 13.852], [3.197, 6.942, 9.148], [8.553, 10.0, 11.15], [11.891, 2.654, 8.768], [3.544, 8.964, 1.941], [2.222, 1.717, 14.226], [3.125, 11.207, 10.771], [1.503, 2.899, 9.874], [6.954, 1.13, 3.03], [10.224, 5.866, 10.865], [1.138, 5.253, 0.627], [13.251, 8.79, 7.214]]}}, "run_times": ["melt and quench on a learned NEP in LAMMPS, and an anneal on PET-MAD-S 1.6, 6 runs (100 atoms): 1,234 to 1,590 s each on 4 vCPUs (AMD EPYC).", "r²SCAN+rVV10 relaxation in VASP, 6 runs (100 atoms): 895 to 1,556 s each on 16 vCPUs (AMD EPYC, Intel Xeon).", "r²SCAN response to a field in VASP, 3 runs (100 atoms): 2,822 to 8,362 s each on 16 vCPUs (AMD EPYC, Intel Xeon).", "r²SCAN+rVV10 force constants in VASP, 3 runs (100 atoms): 929 to 1,423 s each on 16 vCPUs (AMD EPYC, Intel Xeon).", "r²SCAN+rVV10 elastic constants in VASP, 6 runs (100 atoms): 1,201 to 1,888 s each on 16 vCPUs (AMD EPYC, Intel Xeon).", "HSE06 levels in VASP, 4 runs (100 atoms): 171 to 256 s each on 16 vCPUs (AMD EPYC, Intel Xeon).", "r²SCAN optical spectrum in VASP, 4 runs (100 atoms): 407 to 1,268 s each on 16 vCPUs (AMD EPYC, Intel Xeon).", "r²SCAN response to a field in VASP, with no result: 18,796 s on 16 vCPUs (AMD EPYC)."]}